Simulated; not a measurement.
{"formula": "MgCuIn2", "space_group": "Cmcm", "property": "Bader charges", "method": {"name": "r²SCAN, with Bader's analysis of the density", "program": "our DFT code", "known_error": "In our tests on over 100 crystals, our DFT code's and VASP's mean charges of an element differed by 0.01 e in the median, and by about 0.3 e at most, in perchlorates, where our DFT code's match a calculation with all the electrons."}, "notes": ["A Bader charge is not an oxidation state: in a salt it's usually smaller, and in an alloy it also counts how the atoms share the space.", "Our own script averages the atoms' charges, and gives any maximum of the density on a bond between two like atoms of a non-metal or metalloid to those atoms.", "Electrons between the atoms, as in an electride, count as an atom's unless the density has a maximum there."], "structure": {"cell": {"a": 4.245, "b": 9.926, "c": 7.631}, "sites": [["Mg", "4c", 0, 0.0647, 0.25], ["Cu", "4c", 0, 0.7825, 0.25], ["In", "8f", 0, 0.3582, 0.0507]], "relaxed_in": "r²SCAN", "starting_structure": "a calculated one from the Alexandria database"}, "values": {"mean_charges_e": {"Mg": 1.52, "Cu": -0.93, "In": -0.3}, "mean_basin_volumes_Å3": {"Mg": 7.9, "Cu": 20.7, "In": 25.9}}, "ground_state": {"method": "r²SCAN", "program": "our DFT code", "energy_above_hull_meV_per_atom": 20, "magnetic_order": "none"}, "notes_on_the_results": {"notes": ["The remaining notes are on the crystal's structure and ground state.", "The crystal's relaxation began in space group P2_1/m with 8 atoms in the primitive cell, and ended within 0.03 Å of the higher symmetry of space group Cmcm."]}, "run_times": {"this_property": ["Our DFT code, r²SCAN single point with Bader charges (8 atoms, 540 k-points): 14 s on 16 vCPUs (AMD EPYC)."]}}